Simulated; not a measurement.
{"formula": "Na3Co(CO3)(PO4)", "space_group": "P2_1", "property": "electric field gradients and quadrupole couplings", "method": {"name": "r²SCAN+U (U = 2.3 eV on Co)", "program": "dft", "known_error": "In our tests on 74 crystals, none a known magnet or with a U, 83 quadrupole couplings lay typically 10% from the measured ones, but small ones can be far off, and in four salts with nearly degenerate d orbitals Fe's Mössbauer splittings were mostly 1.6 to 3 times too large."}, "notes": ["The gradients are for atoms at rest. Vzz is the tensor's principal value of largest size. A coupling is the size of eQVzz/h, for the isotope's tabulated quadrupole moment Q (Stone, IAEA, INDC(NDS)-0833, 2021). A site's number counts its element's sites in the structure's order.", "The gradients are those of the magnetic state, whose order, uneven filling of the orbitals or slight distortion can give a site a gradient or an asymmetry that the structure's symmetry forbids. Where it makes a site's atoms differ, the largest is given. An NQR line leaves out the hyperfine field of that order, which would split it.", "The remaining notes are on the crystal's structure and ground state.", "In our tests on oxides, the gap in r²SCAN with a U missed measured ones by 0.5 eV on average, and was about as often too wide as too narrow.", "r²SCAN+U can choose the wrong magnetic order, or give one to a crystal that really has none.", "With a U, an order of the d orbitals can distort a crystal far more than it really does."], "caution": "Some of these results are doubtful; see the notes after them.", "values": {"sites": {"Na1": {"Vzz_1e21_V_per_m2": 1.81, "asymmetry": 0.67, "Vzz_axis": "along b", "isotope": "23Na", "quadrupole_coupling_size_MHz": 4.56, "highest_NQR_line_MHz": 2.44}, "Na2": {"Vzz_1e21_V_per_m2": -0.87, "asymmetry": 0.61, "Vzz_axis": "towards a neighbouring O", "isotope": "23Na", "quadrupole_coupling_size_MHz": 2.18, "highest_NQR_line_MHz": 1.15}, "Na3": {"Vzz_1e21_V_per_m2": -0.92, "asymmetry": 0.63, "Vzz_axis": "towards a neighbouring O", "isotope": "23Na", "quadrupole_coupling_size_MHz": 2.32, "highest_NQR_line_MHz": 1.24}, "Co": {"Vzz_1e21_V_per_m2": 9.63, "asymmetry": 0.18, "isotope": "59Co", "quadrupole_coupling_size_MHz": 97.8, "highest_NQR_line_MHz": 20.9}, "C": {"Vzz_1e21_V_per_m2": 3.05, "asymmetry": 0.05}, "P": {"Vzz_1e21_V_per_m2": 0.34, "asymmetry": 0.95}, "O1": {"Vzz_1e21_V_per_m2": 11.5, "asymmetry": 0.7, "isotope": "17O", "quadrupole_coupling_size_MHz": 7.12, "highest_NQR_line_MHz": 1.98}, "O2": {"Vzz_1e21_V_per_m2": 9.07, "asymmetry": 0.2, "isotope": "17O", "quadrupole_coupling_size_MHz": 5.62, "highest_NQR_line_MHz": 1.67}, "O3": {"Vzz_1e21_V_per_m2": 8.64, "asymmetry": 0.2, "isotope": "17O", "quadrupole_coupling_size_MHz": 5.35, "highest_NQR_line_MHz": 1.59}, "O4": {"Vzz_1e21_V_per_m2": 8.7, "asymmetry": 0.2, "isotope": "17O", "quadrupole_coupling_size_MHz": 5.39, "highest_NQR_line_MHz": 1.6}, "O5": {"Vzz_1e21_V_per_m2": 11.9, "asymmetry": 0.94, "isotope": "17O", "quadrupole_coupling_size_MHz": 7.39, "highest_NQR_line_MHz": 1.98}, "O6": {"Vzz_1e21_V_per_m2": 8.66, "asymmetry": 0.39, "isotope": "17O", "quadrupole_coupling_size_MHz": 5.36, "highest_NQR_line_MHz": 1.56}, "O7": {"Vzz_1e21_V_per_m2": 11.6, "asymmetry": 0.75, "isotope": "17O", "quadrupole_coupling_size_MHz": 7.17, "highest_NQR_line_MHz": 1.98}}}, "structure": {"cell": {"a": 5.103, "b": 6.612, "c": 8.879, "beta": 90.35}, "sites": [["Na", "2a", 0.2327, 0, 0.0814], ["Na", "2a", 0.2494, 0.2514, 0.7364], ["Na", "2a", 0.2487, 0.7469, 0.7364], ["Co", "2a", 0.2176, 0.5035, 0.3561], ["C", "2a", 0.2723, 0.4997, 0.0624], ["P", "2a", 0.2969, 0.9994, 0.4135], ["O", "2a", 0.0483, 0.5031, 0.1293], ["O", "2a", 0.1613, 0.9973, 0.5671], ["O", "2a", 0.2198, 0.1859, 0.3187], ["O", "2a", 0.2226, 0.8132, 0.3166], ["O", "2a", 0.2834, 0.4991, 0.9181], ["O", "2a", 0.4024, 0.4984, 0.5598], ["O", "2a", 0.4828, 0.4965, 0.1431]], "relaxed_in": "r²SCAN+U (U = 2.3 eV on Co)", "starting_structure": "a calculated one from the Materials Project"}, "ground_state": {"method": "r²SCAN+U", "program": "dft", "energy_above_hull_meV_per_atom": 0, "magnetic_order": "antiferromagnetic"}, "notes_on_the_results": {"notes": ["Where the asymmetry is near 1, Vzz's sign and axis say little.", "The remaining notes are on the crystal's structure and ground state.", "The crystal's structure is within 0.1 Å of space group P2_1/m.", "The crystal's relaxation began in space group P2_1/m with 26 atoms in the primitive cell, and didn't keep that symmetry.", "The electrons with a U may settle in several states, and this is the lowest that a search found in this cell."]}, "run_times": {"this_property": ["r²SCAN+U single point with electric field gradients (52 atoms, 72 k-points, spin-polarised): 5.7 min on 16 vCPUs (AMD EPYC)."]}}